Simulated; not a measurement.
{"formula": "Cu2InAlS4", "space_group": "I-42m", "property": "Seebeck coefficient against doping and temperature", "of": {"carriers": "holes"}, "method": {"name": "Boltzmann equation at a constant relaxation time, on r²SCAN's bands with spin–orbit coupling", "program": "The DFT code and BoltzTraP2 26.3.1", "known_error": "In our tests on 18 doped crystals with gaps under 1 eV in r²SCAN, it missed 76 measured coefficients by 24 μV/K in the median, and nine in ten by under 100."}, "notes": ["BoltzTraP2 interpolated the bands from 133 k-points that symmetry leaves distinct, and misses further points near the edges by about 2 meV.", "Each mass is that of one parabolic band with as many holes and the same conductivity or Seebeck coefficient. Those are of the holes alone, and count the undoped crystal's own among them.", "The values without an axis are for grains of all orientations side by side.", "While one sign of carrier conducts, the coefficient depends on how the relaxation time changes with energy, and not on its length. The second set of values has scattering in proportion to the density of states, which in doped crystals missed measurements by more, nearly always falling short, and sometimes had the wrong sign.", "Doping only moves the Fermi level in the static crystal's bands, which is crude at 10²¹ per cm³. Phonon drag and polarons are left out, and whether the crystal can be so doped or so heated isn't calculated.", "The remaining notes are on the crystal's structure and ground state.", "r²SCAN puts Cu's and Ag's filled d levels too high, so such a compound's gap is typically 0.6 to 1.1 eV too narrow, and can close."], "caution": "Some of these results are doubtful; see the notes after them.", "values": {"net_doping_per_cm3": [1e+18, 1e+19, 1e+20, 1e+21], "seebeck_coefficient_microvolt_per_K": {"300 K": [576, 381, 204, 84], "600 K": [707, 510, 318, 157], "900 K": [294, 574, 387, 206]}, "seebeck_coefficient_with_scattering_by_density_of_states_microvolt_per_K": {"300 K": [461, 270, 116, 30], "600 K": [576, 399, 212, 70], "900 K": [-520, 247, 280, 116]}, "seebeck_coefficient_by_axis_microvolt_per_K": {"a": {"300 K": [578, 383, 206, 85], "600 K": [711, 514, 321, 161], "900 K": [310, 580, 392, 212]}, "c": {"300 K": [572, 376, 199, 82], "600 K": [698, 501, 308, 143], "900 K": [249, 558, 371, 188]}}, "conductivity_over_relaxation_time_1e18_per_ohm_m_s": {"300 K": [0.024, 0.24, 2.3, 20], "600 K": [0.02, 0.2, 2.0, 18], "900 K": [0.028, 0.17, 1.7, 16]}, "conductivity_over_relaxation_time_by_axis_1e18_per_ohm_m_s": {"a": {"300 K": [0.026, 0.26, 2.5, 22], "600 K": [0.023, 0.23, 2.2, 20], "900 K": [0.032, 0.2, 1.9, 18]}, "c": {"300 K": [0.019, 0.19, 1.8, 15], "600 K": [0.016, 0.16, 1.5, 13], "900 K": [0.021, 0.13, 1.2, 11]}}, "undoped_seebeck_coefficient_microvolt_per_K": {"600 K": -505, "900 K": -340}, "undoped_seebeck_coefficient_with_scattering_by_density_of_states_microvolt_per_K": {"600 K": -725, "900 K": -472}, "undoped_seebeck_coefficient_by_axis_microvolt_per_K": {"a": {"600 K": -498, "900 K": -334}, "c": {"600 K": -521, "900 K": -355}}, "undoped_conductivity_over_relaxation_time_1e18_per_ohm_m_s": {"600 K": 0.0011, "900 K": 0.038}, "undoped_conductivity_over_relaxation_time_by_axis_1e18_per_ohm_m_s": {"a": {"600 K": 0.0012, "900 K": 0.042}, "c": {"600 K": 0.00094, "900 K": 0.03}}, "undoped_carriers_of_each_sign_per_cm3": {"600 K": 8500000000000000.0, "900 K": 3.2e+17}, "fermi_level_below_the_valence_band_top_eV": {"300 K": [-0.09, -0.03, 0.04, 0.16], "600 K": [-0.27, -0.15, -0.03, 0.13], "900 K": [-0.47, -0.3, -0.12, 0.08]}, "conductivity_mass_in_electron_masses": {"300 K": [1.2, 1.2, 1.2, 1.4], "600 K": [1.4, 1.4, 1.4, 1.6], "900 K": [1.6, 1.6, 1.7, 1.8]}, "seebeck_mass_in_electron_masses": {"300 K": [1.9, 1.9, 2.1, 3.0], "600 K": [2.6, 2.6, 2.7, 3.3], "900 K": [3.1, 3.1, 3.1, 3.4]}, "highest_power_factor_over_relaxation_time_1e10_W_per_m_K2_s": {"300 K": 14, "600 K": 44, "900 K": 66}, "doping_at_that_power_factor_per_cm3": {"300 K": 1e+21, "600 K": 1e+21, "900 K": 1e+21}, "seebeck_coefficient_at_that_power_factor_microvolt_per_K": {"300 K": 84, "600 K": 157, "900 K": 206}, "with_a_coefficient_of_at_least_100_microvolt_per_K": {"highest_power_factor_over_relaxation_time_1e10_W_per_m_K2_s": {"300 K": 13}, "doping_at_that_power_factor_per_cm3": {"300 K": 7e+20}, "seebeck_coefficient_at_that_power_factor_microvolt_per_K": {"300 K": 100}}, "gap_of_these_bands_eV": 0.87}, "structure": {"cell": {"a": 5.416, "c": 10.739}, "sites": [["Cu", "4d", 0, 0.5, 0.25], ["In", "2a", 0, 0, 0], ["Al", "2b", 0, 0, 0.5], ["S", "8i", 0.2325, 0.2325, 0.3689]], "relaxed_in": "r²SCAN", "starting_structure": "a calculated one from the Alexandria database"}, "ground_state": {"method": "r²SCAN", "program": "dft", "energy_above_hull_meV_per_atom": 4, "magnetic_order": "none"}, "notes_on_the_results": {"notes": ["The undoped crystal's own electrons and holes change the coefficient by 10 μV/K or more up to 10¹⁸ per cm³ at 900 K, and the second set's often at heavier doping and lower temperature too. Those values hang on the gap, and on giving electrons and holes the same relaxation time. r²SCAN usually makes a gap too narrow. HSE06 gives these bands a gap of 1.75 eV.", "The bands have a gap of 0.87 eV, against a gap of 0.89 eV without spin–orbit coupling.", "Within 0.3 eV of their top, the valence bands have maxima at Γ (one valley), at Γ (one valley, 0.04 eV lower), at the zone-boundary point k = (0.5, 0.5, 0) (2 valleys, with one spin, 0.27 eV lower), at a point near k = (0.5, 0.5, 0.24) (4 valleys, with one spin, 0.28 eV lower) and further off at other points. Here k is in the reciprocal axes of the conventional cell. Valleys with a barrier of under 15 meV between them count as one. Where the coupling parts the spins, a valley that is named for a point may lie beside it.", "The undoped values hang on the gap, and the coefficient above all on the assumption that electrons and holes have the same relaxation time. At 600 K they hold only for a perfect crystal, since a real one's defects can outnumber so few carriers. At 300 K the gap is too wide for the sums to give them.", "The highest power factor is sought among the dopings of 10¹⁷ to 10²¹ per cm³ that give the coefficient the carriers' own sign, and leave the Fermi level within 0.5 eV of the gap. At 300, 600 and 900 K it is still rising at one of those limits. At 300 K its coefficient is under 100 μV/K in size, so the carriers' own conduction of heat would leave a poor thermoelectric."]}, "run_times": {"this_property": ["r²SCAN+SOC single point with band energies, 3 runs (8 atoms, 147 k-points): from 12 s (bands at 30 k-points) to 19 s (bands at 87 k-points) on 16 vCPUs (AMD EPYC), summing to 44 s.", "r²SCAN+SOC single point with band energies (8 atoms, 147 k-points, bands at 3 k-points): 17 s on 4 vCPUs (AMD EPYC).", "BoltzTraP2, band interpolation and Boltzmann transport (8 atoms, 12 bands, 133 irreducible k-points): 8 s on 4 vCPUs (AMD EPYC).", "BoltzTraP2, band interpolation and search for valleys (8 atoms, 12 bands, 133 irreducible k-points): 9 s on 4 vCPUs (AMD EPYC).", "Together these used 14 vCPU-minutes."]}}